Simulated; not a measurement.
{"formula": "Cs2PbIBrCl2", "space_group": "I4mm", "property": "refractive index and optical absorption", "method": {"name": "r²SCAN with spin–orbit coupling, by independent particles, with the shift that would give HSE06's gap without the coupling, and without excitons, local fields or phonons", "program": "dft", "known_error": "In our tests it missed 15 measured gaps of compounds of Tl, Pb or Bi by 0.4 eV on average, mostly too low, and eight refractive indices were 4% too high."}, "notes": ["Each transition is smeared by 0.1 eV, which limits how well an onset is placed.", "If this is a halide perovskite, its gap with the coupling is far too narrow: in our tests by 0.5 eV with germanium, and in static cubic cells by 1.1 to 2.1 with tin and 1.5 with lead.", "The remaining notes are on the crystal's structure and ground state.", "Without spin–orbit coupling, the gap in r²SCAN+rVV10 of a halide of Tl or Pb is typically about 10% too narrow.", "With spin–orbit coupling a gap in r²SCAN+rVV10 is usually too narrow, so it needn't be nearer the real one than the gap without."], "structure": {"cell": {"a": 5.622, "c": 18.43}, "sites": [["Cs", "2a", 0, 0, 0], ["Cs", "2a", 0, 0, 0.2647], ["Pb", "2a", 0, 0, 0.6234], ["I", "2a", 0, 0, 0.7986], ["Br", "2a", 0, 0, 0.4627], ["Cl", "4b", 0, 0.5, 0.1274]], "relaxed_in": "r²SCAN+rVV10", "starting_structure": "a calculated one from the Open Quantum Materials Database"}, "values": {"refractive_index_at_long_wavelengths": 1.91, "electronic_permittivity": 3.65, "refractive_index_at_589_nm": 2.07, "refractive_index_at_589_nm_by_polarisation": {"across c": 2.06, "along c": 2.08}, "birefringence_at_long_wavelengths": 0.067, "birefringence_at_589_nm": 0.02, "abbe_number": null, "onset_of_direct_absorption_at_1_per_μm_eV": 2.29, "onset_above_band_gap_eV": 0.0, "onset_of_direct_absorption_at_10_per_μm_eV": 3.56, "direct_absorption_at_589_nm_per_μm": 0, "efficiency_of_an_ideal_solar_cell_0.5_μm_thick_by_direct_absorption_percent": 16.4}, "ground_state": {"method": "r²SCAN+rVV10", "program": "dft", "energy_above_hull_meV_per_atom": 8, "magnetic_order": "none"}, "notes_on_the_results": {"notes": ["Every transition is moved up by 0.35 eV, which without the coupling would make the least direct gap 3.18 eV, as in HSE06. The coupling narrows r²SCAN's least direct gap by 0.90 eV, to 1.94 eV, which the shift makes 2.29 eV. It narrows r²SCAN's band gap by 0.90 eV, and the same change turns the 3.18 eV in HSE06 into 2.29 eV.", "Some polarisation reaches 1 per μm at 2.29 eV, and at 2.49 eV all of them do, a spread of 0.20 eV. By axis, it is first reached at 2.29 eV across c and 2.49 eV along c.", "Up to 9 eV, the mean ε₂, smoothed by 0.1 eV, has peaks of 1.8 at 3.8 eV, 3.3 at 5.1 eV and 3.1 at 7.6 eV.", "The mean index rises by 0.0513 from 656 to 486 nm, for an Abbe number of 20.9, which doesn't count, since the crystal absorbs at or near those wavelengths.", "Sunlight (AM1.5G) offers 9.2 mA/cm² above the band gap of 2.29 eV, of which a film 500 nm thick on a mirror, with no reflection at its front, absorbs 9.0. With only the radiative loss of a perfect absorber with that gap, a film's efficiency would be 16.4%.", "Without the coupling, by the same functional and shift, absorption would reach 1 per μm at 3.18 eV, which is at its band gap of 3.18 eV; the spread between polarisations would be 0.89 eV; the index at 589 nm would be 1.95; the Abbe number would be 13.9; a film's efficiency would be 2.9%."]}, "run_times": {"this_property": ["r²SCAN single point, 2 runs (7 atoms): 7 s (32 k-points) and 12 s (147 k-points) on 4 vCPUs (Intel Xeon).", "r²SCAN single point with band energies, 2 runs (7 atoms, 32 k-points): 12 s (bands at 22 k-points) and 13 s (bands at 51 k-points) on 4 vCPUs.", "HSE06 single point with band energies (7 atoms, 32 k-points, bands at 1 k-point): 18 s on 16 vCPUs (Intel Xeon).", "r²SCAN+SOC single point with band energies (7 atoms, 32 k-points, with a search for the band edges over many further k-points): 21 s on 16 vCPUs (Intel Xeon).", "r²SCAN+SOC single point with independent-particle optics (7 atoms, 72 k-points, 4,608-point k-mesh for the optics, 168 bands): 3.3 min on 16 vCPUs (AMD EPYC).", "r²SCAN single point with independent-particle optics (7 atoms, 72 k-points, 4,608-point k-mesh for the optics, 84 bands): 48 s on 16 vCPUs (AMD EPYC).", "r²SCAN single point with independent-particle optics (7 atoms, 75 k-points, 84 bands, k·p interpolation between the k-points): 26 s on 4 vCPUs (AMD EPYC).", "Together these used 80 vCPU-minutes."]}}